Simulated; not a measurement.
{"formula": "Mo2BC", "space_group": "Cmcm", "property": "sound speeds, the Debye temperature, and rough estimates of the thermal conductivity", "method": {"name": "Christoffel's equation for sound, starting from the crystal as relaxed in vdW-DF3-opt2", "program": "VASP 6.6.1", "in_general": "The elastic constants, from strained cells in the ground state's own method, give the speeds and the Debye temperature. Cahill's model gives the conductivity of a glass, and Slack's formula a rough one for the crystal, with no scattering calculated and the anharmonicity guessed from Poisson's ratio. In our test on 51 measured crystals, with r²SCAN's elastic constants, Slack's was typically off by a factor of 2.6, either way. The ground state's own program gives the stresses. Our own scripts fit the elastic constants to them, and apply the published formulas."}, "values": {"longitudinal_sound_speed_of_a_polycrystal_in_km/s": null, "shear_sound_speed_of_a_polycrystal_in_km/s": null, "Debye_mean_of_the_sound_speeds_in_km/s": null, "highest_sound_speed_in_any_direction_in_km/s": null, "lowest_sound_speed_in_any_direction_in_km/s": null, "acoustic_impedance_of_a_polycrystal_in_MRayl": null, "Debye_temperature_from_the_elastic_constants_in_K": null, "least_lattice_thermal_conductivity_at_300_K_by_Cahill's_model_in_W/(m_K)": null, "lattice_thermal_conductivity_at_300_K_by_Slack's_formula_in_W/(m_K)": null}, "structure": {"cell": {"a": 3.092, "b": 17.445, "c": 3.061}, "sites": [["Mo", "4c", 0, 0.0721, 0.25], ["Mo", "4c", 0, 0.315, 0.25], ["B", "4c", 0, 0.4718, 0.25], ["C", "4c", 0, 0.1916, 0.25]], "relaxed_in": "vdW-DF3-opt2", "starting_structure": "a calculated one from the Materials Project"}, "notes_on_the_results": {"notes": ["Sound, from the elastic constants by VASP's vdW-DF3-opt2: not settled, since a strained cell's calculation failed."]}, "run_times": {"this_calculation": ["The learned potential PET-OMat, finite-difference Hessian to precondition DFT's relaxation, 5 runs (8 atoms): 8 to 9 s each on 4 vCPUs (AMD EPYC), summing to 44 s.", "VASP, vdW-DF3-opt2 relaxation in a fixed cell for the elastic constants, 4 runs (8 atoms, 22×22×22 k-mesh): from 2.6 h (4 steps) to 3.2 h (5 steps) on 16 vCPUs (AMD EPYC), summing to 12 h.", "VASP, vdW-DF3-opt2 relaxation in a fixed cell for the elastic constants, unfinished (8 atoms, 22×22×22 k-mesh): 6.0 h on 16 vCPUs (AMD EPYC).", "Together these used 289 vCPU-hours."]}}